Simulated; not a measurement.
{"material": "P6₃/mmc Zr₂InN(0001) on I4/mmm TiAl₃(112)", "family": "joints between two conductors", "design": {"substrate": "TiAl3", "film": "Zr2InN", "fit": 1}, "method": "One abrupt interface between two stoichiometric slabs in vacuum, at 0 K, with the film strained to the substrate. Indices are on the axes of each space group's standard setting. Each crystal was relaxed beforehand in r²SCAN+rVV10 in VASP. The learned potential PET-MAD ranked its faces and endings, and with D3 chose the arrangement, and but for magnetic metals and some other magnets set the film's thinning and inner displacements and each slab's far face, which DFT holds as they are. r²SCAN+rVV10 in our DFT code (PAW, 480 eV, dipole correction) relaxed up to 6 Å on each side of the interface, and the same atoms of each slab alone, for up to three pairs of endings. The values are those of the pair with the highest work of separation less the cost of its two cuts, which is the potential's less what the bare slabs gain in DFT.", "check_against_measurements": {"summary": "The works were compared with published values for 30 pairs. The 6 pairs of solid elements, whose values rest on estimated surface energies, were 0.27 J/m² off (root mean square), but the 24 of a metal on a carbide, nitride or boride, mostly measured as liquid drops and then raised by 28% (the median by which the solid metals' calculated surface energies exceed their liquids' measured surface tensions), were 1.3 J/m² too high on average, and their differences hardly beat predicting none (1.15 against 1.26 J/m²). The work functions of 41 faces, nearly all of elements, were 0.31 eV off, and 0.11 eV too low on average. Works between other compounds, and the distance, are unchecked. About a fifth of the library was added after this comparison: most of its magnets, ordered alloys and semimetals, every crystal of over 24 atoms, and those with Pr, Nd or a noble gas.", "properties": {"work of separation": {"bar": "missed, with an error in a change of 1.18 J/m², against a bar of 0.45 and 1.44 for predicting no change", "least_change_taken_as_resolved": "1.45 J/m²"}, "contact potential": {"bar": "missed, with an error in a change of 0.41 eV, against a bar of 0.30 and 0.82 for predicting no change", "least_change_taken_as_resolved": "0.45 eV"}}}, "warnings": ["Nothing tests how far the two crystals would react in time, or whether this interface could be grown. Other faces, endings or oxygen contents can give very different values."], "substrate": {"formula": "TiAl3", "space_group": "I4/mmm", "lattice_lengths_A": [3.816, 3.816, 8.548], "face": "(112)", "cells_in_the_ending": 1, "outer_planes_before_relaxing": "TiAl₃, TiAl₃ at 2.3 Å", "on_the_relaxed_bare_face": "each element's outermost atom lies at a depth of 0.0 Å for Al and 0.2 Å for Ti", "bare_work_function_eV": 4.22}, "film": {"formula": "Zr2InN", "space_group": "P6_3/mmc", "lattice_lengths_A": [3.285, 3.285, 14.876], "face": "(0001)", "cells_in_the_ending": 1, "outer_planes_before_relaxing": "Zr, N at 1.3 Å, Zr at 2.5 Å", "on_the_relaxed_bare_face": "each element's outermost atom lies at a depth of 0.0 Å for Zr, 1.3 Å for N and 5.0 Å for In", "note": "The lattice lengths are the unstrained crystal's, and the bare levels the strained film's.", "bare_work_function_eV": 4.55}, "fit": "15 cells of Zr₂InN(0001) on 5 of TiAl₃(112), with [25-70] along [20-1], in 136.4 Å² and 240 atoms; the film is strained by +0.7% and −3.4% in the plane and +1.0% along its normal", "values": {"work_of_separation_J_per_m2": 3.74, "shortest_distance_across_A": 2.73, "contact_potential_eV": 0.33}, "standard_errors": {}, "definitions": {"work_of_separation_J_per_m2": "The energy to part the interface into two relaxed slabs, with the film still strained.", "shortest_distance_across_A": "The shortest distance between an atom of the substrate and one of the film.", "contact_potential_eV": "The film's work function less the substrate's, on the bare faces that join."}, "search": ["the learned potential PET-MAD, with D3's dispersion, relaxed 32 placings of 2 pairs of endings, and has a work of separation of 3.64 J/m² for this one", "TiAl₃ ends, before relaxing and in one cell of its face, in TiAl₃, TiAl₃ at 2.3 Å", "Zr₂InN ends, before relaxing and in one cell of its face, in Zr, N at 1.3 Å, Zr at 2.5 Å"], "other_endings": ["in the same DFT with Zr₂InN ending in In, Zr at 2.5 Å, which ranks 1.59 J/m² behind: contact potential −0.14 eV and work of separation 2.15 J/m², with a bare work function of 4.07 eV for Zr₂InN and In–Al nearest across (its joined cell's furthest atom, of In, moved 0.29 Å)"], "bonding": "shortest distance across 2.73 Å (Zr–Al, the film's atom first); contacts within 1.17 times their covalent radii and 0.7 Å of both atoms' shortest: Zr–Al 24.9 per nm² at 2.73–3.41 Å, Zr–Ti 7.3 per nm² at 2.82–3.51 Å", "structure": {"cell_A": [[-10.109, 5.396, 0.0], [-5.054, -10.792, 0.0], [0.0, 0.0, 40.32]], "symbols": "Ti Al Al Al Ti Al Al Al Ti Al Al Al Ti Al Al Al Ti Al Al Al Ti Al Al Al Ti Al Al Al Ti Al Al Al Ti Al Al Al Ti Al Al Al Ti Al Al Al Ti Al Al Al Ti Al Al Al Ti Al Al Al Ti Al Al Al Ti Al Al Al Ti Al Al Al Ti Al Al Al Ti Al Al Al Ti Al Al Al Ti Al Al Al Ti Al Al Al Ti Al Al Al Ti Al Al Al Ti Al Al Al Ti Al Al Al Ti Al Al Al Ti Al Al Al Ti Al Al Al Ti Al Al Al In Zr N Zr In Zr N Zr In Zr N Zr In Zr N Zr In Zr N Zr In Zr N Zr In Zr N Zr In Zr N Zr In Zr N Zr In Zr N Zr In Zr N Zr In Zr N Zr In Zr N Zr In Zr N Zr In Zr N Zr In Zr N Zr In Zr N Zr In Zr N Zr In Zr N Zr In Zr N Zr In Zr N Zr In Zr N Zr In Zr N Zr In Zr N Zr In Zr N Zr In Zr N Zr In Zr N Zr In Zr N Zr In Zr N Zr In Zr N Zr", "substrate_atoms": 120, "positions_from_the_learned_potential_A": [[-7.2, -2.7, 7.02], [-7.39, -5.39, 6.91], [-9.79, -4.01, 6.96], [-9.79, -1.38, 6.96], [-5.78, -5.39, 9.21], [-5.75, -2.7, 9.27], [-8.3, -1.35, 9.24], [-8.3, -4.05, 9.23], [-9.38, -2.7, 11.52], [-9.38, -5.4, 11.52], [-6.85, -4.05, 11.52], [-6.85, -1.35, 11.52], [-7.93, -5.4, 13.8], [-7.93, -2.7, 13.8], [-5.41, -1.35, 13.8], [-5.41, -4.05, 13.8], [-6.5, -2.69, 15.96], [-6.42, -5.42, 16.03], [-9.01, -4.07, 16.0], [-9.05, -1.34, 16.02], [-9.97, -5.44, 18.27], [-9.95, -2.82, 18.26], [-7.58, -1.43, 18.16], [-7.41, -4.04, 18.09], [-7.2, 2.7, 7.02], [-7.39, 0.0, 6.91], [-9.79, 1.39, 6.96], [-9.79, 4.01, 6.96], [-5.78, 0.0, 9.21], [-5.75, 2.7, 9.27], [-8.3, 4.05, 9.24], [-8.3, 1.35, 9.23], [-9.38, 2.7, 11.52], [-9.38, 0.0, 11.52], [-6.85, 1.35, 11.52], [-11.9, -6.75, 11.52], [-7.93, 0.0, 13.8], [-7.93, 2.7, 13.8], [-10.46, -6.75, 13.8], [-5.41, 1.35, 13.8], [-6.48, 2.69, 16.13], [-6.54, 0.02, 16.01], [-9.04, 1.37, 16.11], [-9.02, 4.04, 16.15], [-10.13, -0.06, 18.32], [-10.08, 2.74, 18.52], [-12.51, -6.76, 18.43], [-7.67, 1.23, 18.47], [-2.14, -2.7, 7.02], [-12.44, 0.0, 6.91], [-4.74, -4.01, 6.96], [-4.74, -1.38, 6.96], [-10.83, 0.0, 9.21], [-10.8, 2.7, 9.27], [-3.24, -1.35, 9.24], [-3.25, -4.05, 9.23], [-4.32, -2.7, 11.52], [-4.32, -5.4, 11.52], [-11.9, 1.35, 11.52], [-1.79, -1.35, 11.52], [-2.88, -5.4, 13.8], [-2.88, -2.7, 13.8], [-10.46, 4.05, 13.8], [-10.46, 1.35, 13.8], [-1.45, -2.67, 16.14], [-11.56, 0.01, 16.08], [-3.93, -4.04, 16.06], [-3.97, -1.33, 16.03], [-4.95, -5.31, 18.3], [-5.07, -2.63, 18.12], [-2.69, -1.18, 18.37], [-2.5, -3.93, 18.43], [-7.2, -8.09, 7.02], [-2.33, 0.0, 6.91], [-4.74, 1.39, 6.96], [-9.79, -6.78, 6.96], [-0.73, 0.0, 9.21], [-5.75, -8.09, 9.27], [-8.3, -6.75, 9.24], [-3.25, 1.35, 9.23], [-9.38, -8.09, 11.52], [-4.32, -0.0, 11.52], [-6.85, -9.44, 11.52], [-6.85, -6.75, 11.52], [-2.88, 0.0, 13.8], [-7.93, -8.09, 13.8], [-5.41, -6.75, 13.8], [-5.41, -9.44, 13.8], [-6.45, -8.1, 16.11], [-1.44, 0.02, 16.08], [-3.97, 1.36, 16.1], [-8.96, -6.76, 16.09], [-5.24, -0.0, 18.23], [-10.01, -8.11, 18.42], [-7.38, -6.63, 18.45], [-7.61, -9.35, 18.45], [-12.25, -2.7, 7.02], [-12.44, -5.39, 6.91], [-4.74, -9.4, 6.96], [-4.74, -6.78, 6.96], [-10.83, -5.39, 9.21], [-10.8, -2.7, 9.27], [-3.24, -6.75, 9.24], [-13.35, -4.05, 9.23], [-4.32, -8.09, 11.52], [-14.43, -5.4, 11.52], [-11.9, -4.05, 11.52], [-11.9, -1.35, 11.52], [-12.99, -5.4, 13.8], [-12.99, -2.7, 13.8], [-10.46, -1.35, 13.8], [-10.46, -4.05, 13.8], [-11.53, -2.71, 16.07], [-11.55, -5.42, 16.09], [-14.05, -4.04, 16.13], [-3.93, -6.77, 16.12], [-0.06, 0.03, 18.34], [-5.03, -8.07, 18.55], [-12.51, -1.42, 18.48], [-12.5, -4.14, 18.42], [-4.97, -8.07, 33.41], [-5.5, -6.28, 30.89], [-3.7, -6.64, 29.65], [-4.94, -8.08, 28.36], [-5.47, -6.28, 25.88], [-4.96, -8.07, 23.45], [-3.73, -6.63, 22.17], [-5.56, -6.29, 20.93], [-0.59, -0.52, 33.41], [-6.17, -9.52, 30.89], [-14.48, -4.48, 29.65], [-0.56, -0.52, 28.36], [-6.14, -9.51, 25.88], [-0.56, -0.53, 23.45], [-14.5, -4.49, 22.19], [-6.17, -9.53, 20.93], [-11.37, 1.64, 33.41], [-1.79, -1.96, 30.89], [-10.1, 3.07, 29.65], [-11.34, 1.64, 28.36], [-1.76, -1.96, 25.88], [-11.35, 1.62, 23.44], [-10.09, 3.07, 22.21], [-1.72, -2.01, 20.93], [-7.33, -5.92, 33.41], [-7.86, -4.12, 30.89], [-6.06, -4.48, 29.65], [-7.3, -5.92, 28.36], [-7.82, -4.12, 25.88], [-7.32, -5.91, 23.41], [-6.09, -4.45, 22.1], [-7.92, -4.17, 20.81], [-8.0, -9.15, 33.41], [-8.53, -7.36, 30.89], [-6.73, -7.72, 29.65], [-7.97, -9.16, 28.36], [-8.5, -7.36, 25.88], [-7.99, -9.18, 23.42], [-6.78, -7.73, 22.18], [-8.57, -7.38, 20.92], [-3.62, -1.6, 33.41], [-4.15, 0.2, 30.89], [-2.35, -0.16, 29.65], [-3.59, -1.6, 28.36], [-4.12, 0.2, 25.88], [-3.61, -1.61, 23.4], [-2.34, -0.2, 22.15], [-4.09, 0.21, 20.81], [-4.29, -4.84, 33.41], [-4.82, -3.04, 30.89], [-3.03, -3.4, 29.65], [-4.26, -4.84, 28.36], [-4.79, -3.04, 25.88], [-4.29, -4.83, 23.41], [-3.03, -3.41, 22.15], [-4.76, -3.06, 20.8], [-9.69, -3.76, 33.41], [-10.22, -1.96, 30.89], [-8.42, -2.32, 29.65], [-9.66, -3.76, 28.36], [-10.18, -1.96, 25.88], [-9.67, -3.75, 23.39], [-8.42, -2.32, 22.06], [-10.27, -1.94, 20.87], [-10.36, -6.99, 33.41], [-10.89, -5.2, 30.89], [-9.09, -5.56, 29.65], [-10.33, -7.0, 28.36], [-10.86, -5.2, 25.88], [-10.34, -6.99, 23.42], [-9.13, -5.55, 22.14], [-10.98, -5.2, 20.87], [-5.98, 0.56, 33.41], [-6.51, 2.35, 30.89], [-4.71, 1.99, 29.65], [-5.95, 0.56, 28.36], [-6.48, 2.36, 25.88], [-5.94, 0.54, 23.4], [-4.72, 1.98, 22.16], [-6.5, 2.38, 20.89], [-6.65, -2.68, 33.41], [-7.18, -0.88, 30.89], [-5.39, -1.24, 29.65], [-6.62, -2.68, 28.36], [-7.15, -0.88, 25.88], [-6.65, -2.69, 23.35], [-5.38, -1.25, 22.09], [-7.15, -0.8, 20.83], [-12.72, -4.84, 33.41], [-13.25, -3.04, 30.89], [-11.45, -3.4, 29.65], [-12.69, -4.84, 28.36], [-13.22, -3.04, 25.88], [-12.69, -4.84, 23.42], [-11.5, -3.38, 22.13], [-13.35, -3.02, 20.91], [-8.34, 2.72, 33.41], [-8.87, 4.51, 30.89], [-12.13, -6.64, 29.65], [-8.31, 2.71, 28.36], [-8.84, 4.51, 25.88], [-8.3, 2.7, 23.42], [-12.15, -6.65, 22.18], [-8.9, 4.5, 20.87], [-9.01, -0.52, 33.41], [-9.54, 1.27, 30.89], [-7.74, 0.92, 29.65], [-8.98, -0.52, 28.36], [-9.51, 1.28, 25.88], [-8.97, -0.55, 23.41], [-7.73, 0.92, 22.16], [-9.53, 1.25, 20.92], [-12.04, -1.6, 33.41], [-2.47, -5.2, 30.89], [-10.78, -0.16, 29.65], [-12.01, -1.6, 28.36], [-12.54, 0.2, 25.88], [-12.03, -1.61, 23.43], [-10.78, -0.17, 22.19], [-2.47, -5.23, 20.91]], "relaxed_positions_A": [[-7.2, -2.7, 7.02], [-7.39, -5.39, 6.91], [-9.79, -4.01, 6.96], [-9.79, -1.38, 6.96], [-5.78, -5.39, 9.21], [-5.75, -2.7, 9.27], [-8.3, -1.35, 9.24], [-8.3, -4.05, 9.23], [-9.38, -2.7, 11.52], [-9.38, -5.4, 11.52], [-6.85, -4.05, 11.52], [-6.85, -1.35, 11.52], [-7.93, -5.4, 13.8], [-7.93, -2.7, 13.8], [-5.41, -1.35, 13.8], [-5.41, -4.05, 13.8], [-6.52, -2.69, 15.96], [-6.42, -5.41, 16.03], [-9.03, -4.07, 16.0], [-9.06, -1.33, 16.03], [-9.98, -5.45, 18.31], [-9.94, -2.82, 18.29], [-7.59, -1.42, 18.18], [-7.43, -4.03, 18.09], [-7.2, 2.7, 7.02], [-7.39, 0.0, 6.91], [-9.79, 1.39, 6.96], [-9.79, 4.01, 6.96], [-5.78, 0.0, 9.21], [-5.75, 2.7, 9.27], [-8.3, 4.05, 9.24], [-8.3, 1.35, 9.23], [-9.38, 2.7, 11.52], [-9.38, 0.0, 11.52], [-6.85, 1.35, 11.52], [-11.9, -6.75, 11.52], [-7.93, 0.0, 13.8], [-7.93, 2.7, 13.8], [-10.46, -6.75, 13.8], [-5.41, 1.35, 13.8], [-6.49, 2.69, 16.17], [-6.54, 0.01, 16.02], [-9.05, 1.36, 16.12], [-9.03, 4.05, 16.15], [-10.17, -0.06, 18.38], [-10.07, 2.73, 18.52], [-12.51, -6.78, 18.45], [-7.69, 1.23, 18.5], [-2.14, -2.7, 7.02], [-12.44, 0.0, 6.91], [-4.74, -4.01, 6.96], [-4.74, -1.38, 6.96], [-10.83, 0.0, 9.21], [-10.8, 2.7, 9.27], [-3.24, -1.35, 9.24], [-3.25, -4.05, 9.23], [-4.32, -2.7, 11.52], [-4.32, -5.4, 11.52], [-11.9, 1.35, 11.52], [-1.79, -1.35, 11.52], [-2.88, -5.4, 13.8], [-2.88, -2.7, 13.8], [-10.46, 4.05, 13.8], [-10.46, 1.35, 13.8], [-1.46, -2.67, 16.15], [-11.58, 0.01, 16.1], [-3.95, -4.04, 16.07], [-3.99, -1.33, 16.05], [-4.97, -5.28, 18.34], [-5.13, -2.61, 18.15], [-2.72, -1.19, 18.4], [-2.52, -3.92, 18.43], [-7.2, -8.09, 7.02], [-2.33, 0.0, 6.91], [-4.74, 1.39, 6.96], [-9.79, -6.78, 6.96], [-0.73, 0.0, 9.21], [-5.75, -8.09, 9.27], [-8.3, -6.75, 9.24], [-3.25, 1.35, 9.23], [-9.38, -8.09, 11.52], [-4.32, 0.0, 11.52], [-6.85, -9.44, 11.52], [-6.85, -6.75, 11.52], [-2.88, 0.0, 13.8], [-7.93, -8.09, 13.8], [-5.41, -6.75, 13.8], [-5.41, -9.44, 13.8], [-6.46, -8.1, 16.13], [-1.45, 0.01, 16.09], [-3.97, 1.36, 16.11], [-8.97, -6.75, 16.1], [-5.26, 0.02, 18.28], [-9.96, -8.1, 18.43], [-7.39, -6.62, 18.47], [-7.58, -9.35, 18.48], [-12.25, -2.7, 7.02], [-12.44, -5.39, 6.91], [-4.74, -9.4, 6.96], [-4.74, -6.78, 6.96], [-10.83, -5.39, 9.21], [-10.8, -2.7, 9.27], [-3.24, -6.75, 9.24], [-13.35, -4.05, 9.23], [-4.32, -8.09, 11.52], [-14.43, -5.4, 11.52], [-11.9, -4.05, 11.52], [-11.9, -1.35, 11.52], [-12.99, -5.4, 13.8], [-12.99, -2.7, 13.8], [-10.46, -1.35, 13.8], [-10.46, -4.05, 13.8], [-11.55, -2.71, 16.08], [-11.55, -5.41, 16.1], [-14.07, -4.04, 16.15], [-3.94, -6.76, 16.14], [-0.09, 0.03, 18.39], [-5.01, -8.06, 18.58], [-12.53, -1.43, 18.5], [-12.52, -4.15, 18.45], [-4.95, -8.09, 33.47], [-5.48, -6.3, 30.96], [-3.68, -6.65, 29.71], [-4.92, -8.09, 28.43], [-5.45, -6.29, 25.94], [-4.94, -8.08, 23.49], [-3.72, -6.64, 22.23], [-5.54, -6.31, 20.97], [-0.57, -0.53, 33.47], [-6.16, -9.53, 30.96], [-14.47, -4.5, 29.71], [-0.54, -0.54, 28.43], [-6.12, -9.53, 25.94], [-0.54, -0.54, 23.48], [-14.48, -4.5, 22.26], [-6.16, -9.54, 20.98], [-11.35, 1.62, 33.47], [-1.78, -1.98, 30.96], [-10.09, 3.06, 29.71], [-11.32, 1.62, 28.43], [-1.74, -1.98, 25.94], [-11.33, 1.61, 23.47], [-10.07, 3.06, 22.26], [-1.7, -1.99, 20.94], [-7.31, -5.93, 33.47], [-7.84, -4.14, 30.96], [-6.04, -4.5, 29.71], [-7.28, -5.93, 28.43], [-7.81, -4.13, 25.94], [-7.31, -5.91, 23.45], [-6.07, -4.47, 22.16], [-7.9, -4.19, 20.81], [-7.98, -9.17, 33.47], [-8.51, -7.37, 30.96], [-6.72, -7.73, 29.71], [-7.95, -9.17, 28.43], [-8.48, -7.37, 25.94], [-7.97, -9.18, 23.47], [-6.77, -7.74, 22.24], [-8.57, -7.39, 20.93], [-3.6, -1.61, 33.47], [-4.13, 0.18, 30.96], [-2.34, -0.18, 29.71], [-3.57, -1.62, 28.43], [-4.1, 0.18, 25.94], [-3.58, -1.63, 23.44], [-2.33, -0.2, 22.21], [-4.08, 0.21, 20.87], [-4.28, -4.85, 33.47], [-4.81, -3.06, 30.96], [-3.01, -3.42, 29.71], [-4.25, -4.86, 28.43], [-4.77, -3.06, 25.94], [-4.27, -4.84, 23.45], [-3.01, -3.42, 22.2], [-4.75, -3.06, 20.82], [-9.67, -3.77, 33.47], [-10.2, -1.98, 30.96], [-8.4, -2.34, 29.71], [-9.64, -3.78, 28.43], [-10.17, -1.98, 25.94], [-9.65, -3.76, 23.42], [-8.41, -2.34, 22.11], [-10.25, -1.93, 20.91], [-10.34, -7.01, 33.47], [-10.87, -5.22, 30.96], [-9.08, -5.58, 29.71], [-10.31, -7.01, 28.43], [-10.84, -5.21, 25.94], [-10.32, -7.0, 23.46], [-9.12, -5.56, 22.19], [-10.98, -5.21, 20.93], [-5.96, 0.54, 33.47], [-6.49, 2.34, 30.96], [-4.7, 1.98, 29.71], [-5.93, 0.54, 28.43], [-6.46, 2.34, 25.94], [-5.92, 0.53, 23.44], [-4.7, 1.98, 22.21], [-6.49, 2.37, 20.91], [-6.64, -2.69, 33.47], [-7.17, -0.9, 30.96], [-5.37, -1.26, 29.71], [-6.61, -2.7, 28.43], [-7.13, -0.9, 25.94], [-6.62, -2.69, 23.38], [-5.35, -1.26, 22.15], [-7.14, -0.8, 20.86], [-12.7, -4.85, 33.47], [-13.23, -3.06, 30.96], [-11.43, -3.42, 29.71], [-12.67, -4.86, 28.43], [-13.2, -3.06, 25.94], [-12.67, -4.85, 23.48], [-11.48, -3.38, 22.18], [-13.33, -3.03, 20.94], [-8.32, 2.7, 33.47], [-8.85, 4.5, 30.96], [-12.11, -6.65, 29.71], [-8.29, 2.7, 28.43], [-8.82, 4.5, 25.94], [-8.28, 2.7, 23.47], [-12.14, -6.66, 22.24], [-8.89, 4.5, 20.9], [-8.99, -0.53, 33.47], [-9.53, 1.26, 30.96], [-7.73, 0.9, 29.71], [-8.96, -0.54, 28.43], [-9.49, 1.26, 25.94], [-8.95, -0.56, 23.44], [-7.71, 0.91, 22.22], [-9.51, 1.27, 20.96], [-12.03, -1.61, 33.47], [-2.45, -5.22, 30.96], [-10.76, -0.18, 29.71], [-12.0, -1.62, 28.43], [-12.52, 0.18, 25.94], [-12.02, -1.62, 23.48], [-10.76, -0.17, 22.24], [-2.46, -5.23, 20.94]], "largest_force_eV_per_A": 0.053}, "run_times": ["structure search with the learned potential PET-MAD and D3 (240 atoms): 312 s on 16 vCPUs (AMD EPYC).", "r²SCAN+rVV10 relaxation of a slab in our DFT code, 5 runs (120 to 240 atoms): 69 to 781 s each on 16 vCPUs (AMD EPYC, Intel Xeon).", "r²SCAN+rVV10 single point of a slab in our DFT code, 2 runs (240 atoms): 481 to 681 s each on 60 vCPUs (Intel Xeon).", "r²SCAN+rVV10 single point of a slab in our DFT code, 3 runs (120 atoms): 68 to 461 s each on 16 vCPUs (AMD EPYC, Intel Xeon)."]}